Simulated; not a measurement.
{"formula": "IrIn2", "space_group": "Fddd", "property": "core-level shift in X-ray photoemission", "of": {"line": "Ir 4f", "reference": "iridium, in space group 225"}, "method": {"name": "r²SCAN without spin–orbit coupling, with a core electron lifted to the Fermi level on one atom in a supercell of 36 atoms, and the valence electrons relaxed (ΔSCF). Our own script subtracts the reference crystal's result", "program": "VASP 6.6.1", "known_error": "In our tests on 43 lines of metals it missed the measured shifts by 0.3 eV on average, and Pd's and Pt's in intermetallics were about 0.6 too high."}, "notes": ["A positive shift is a higher binding energy than the reference's. The initial-state part is from the level's depth in the ground state, and the screening part is positive where the hole is screened less well than in the reference. Satellites, vibrations and surfaces are left out.", "The level's depth is from the crystal's own cell, and the screening part from two runs of the supercell with the same settings, with the hole and without. There the hole's atom is a species of its own, and the others may have softer PAW files.", "The reference was calculated at its measured structure.", "The remaining notes are on the crystal's structure and ground state.", "A real form can lie above another if it is made at high pressure or temperature. DFT can also misrank two forms, as r²SCAN puts rutile above anatase, and hcp Co above bcc."], "values": {"binding_energy_from_the_fermi_level_eV": 59.51, "binding_energy_shift_eV": -1.29, "initial_state_part_eV": -1.47, "screening_part_eV": 0.18, "counted_from": "the Fermi level", "reference_counted_from": "the Fermi level"}, "structure": {"origin_choice": 2, "cell": {"a": 5.361, "b": 9.902, "c": 18.062}, "sites": [["Ir", "16g", 0.125, 0.125, 0.2563], ["In", "16f", 0.125, 0.2793, 0.125], ["In", "16g", 0.125, 0.125, 0.5389]], "relaxed_in": "r²SCAN", "starting_structure": "a calculated one from the Materials Project"}, "ground_state": {"method": "r²SCAN", "program": "our DFT code", "energy_above_hull_meV_per_atom": 29, "magnetic_order": "none"}, "notes_on_the_results": {"notes": ["The remaining notes are on the crystal's structure and ground state.", "The crystal lies 29 meV per atom above another structure of this formula, one from Alexandria in space group Fm-3m."]}, "run_times": {"this_property": ["VASP, r²SCAN ground state with its core levels, 2 runs: 13 s (1 atom, 24×24×24 k-mesh) and 6.5 min (12 atoms, 384 k-points) on 16 vCPUs (AMD EPYC).", "VASP, r²SCAN ΔSCF core-level binding energy from a ground state and a core-hole run, 2 runs: 4.0 min (27 atoms, 4×4×4 k-mesh) and 5.1 min (36 atoms, 32 k-points) on 16 vCPUs.", "Together these used 4.2 vCPU-hours.", "Its runs, timed or not, include those on its reference."]}}